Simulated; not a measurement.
{"formula": "LaVGe", "space_group": "P4/nmm", "property": "relaxed structure and formation energy", "method": {"name": "r²SCAN", "program": "dft", "known_error": "On magnetic metals in our tests, it missed measured formation enthalpies by 0.08 eV per atom and volumes by 2% on average."}, "notes": ["The hull is built from a list of measured and predicted phases of these elements, in the same method. Most of those were relaxed by a learned potential and then loosely by DFT, which in a few left the potential's cell as it was.", "In our tests the cohesive energies of 22 transition metals missed by 0.4 eV per atom on average, and a compound carries its elements' errors in proportion.", "The states at the Fermi level are averaged over about 0.1 eV.", "The formation energy is relative to double hcp La, bcc V and diamond Ge.", "Our list of phases has no other structure of this formula, so none was compared.", "r²SCAN can give a metal moments that are too large, or that the real one lacks, and can choose the wrong order.", "r²SCAN's large moments on V made several metals' volumes over 5% too large in our tests."], "caution": "Some of these results are doubtful; see the notes after them.", "values": {"formation_energy_eV_per_atom": -0.557, "energy_above_hull_meV_per_atom": 141, "cohesive_energy_eV_per_atom": 4.72, "band_gap_eV": 0.0, "states_at_fermi_level_per_eV_per_atom": 0.66, "unenhanced_sommerfeld_coefficient_mJ_per_K2_per_mol_of_atoms": 1.54, "density_g_per_cm3": 6.43, "volume_Å3_per_atom": 22.61, "magnetic_order": "antiferromagnetic", "kind_of_order_is_decided_in_this_method": true, "net_moment_μB_per_formula_unit": 0.0, "dimensions_of_bonding": 3, "is_polar": false, "nearest_neighbours_Å": {"V–Ge": 2.63, "La–Ge": 3.1}, "neighbours": {"La": "5 Ge (4 at 3.10 and 1 at 3.72 Å), 4 V at 3.52 Å and 4 La at 3.82 Å", "V": "4 Ge at 2.63 Å, 4 V at 2.86 Å and 4 La at 3.52 Å", "Ge": "4 V at 2.63 Å and 5 La (4 at 3.10 and 1 at 3.72 Å)"}, "lowest_mixture_of_other_formulas": [{"formula": "La4Ge3", "space_group": "I-43d", "share_of_atoms": 0.583, "formation_energy_eV_per_atom": -0.974, "structure_is_by_analogy": true}, {"formula": "V3Ge", "space_group": "Pm-3n", "share_of_atoms": 0.25, "formation_energy_eV_per_atom": -0.384, "structure_is_from": "the Materials Project"}, {"formula": "V7Ge", "space_group": "Pm-3", "share_of_atoms": 0.167, "formation_energy_eV_per_atom": -0.205, "structure_is_by_analogy": true}], "energy_above_that_mixture_meV_per_atom": 141}, "structure": {"origin_choice": 2, "cell": {"a": 4.048, "c": 8.278}, "sites": [["La", "2c", 0.25, 0.25, 0.3476], ["V", "2a", 0.75, 0.25, 0], ["Ge", "2c", 0.25, 0.25, 0.7968]], "relaxed_in": "r²SCAN", "before_relaxation": {"source": "a guess, made by putting other elements into a structure that a learned potential had relaxed, and scaling its cell", "space_group": "P4/nmm", "origin_choice": 2, "cell": {"a": 4.038, "c": 7.948}, "sites": [["La", "2c", 0.25, 0.25, 0.3522], ["V", "2a", 0.75, 0.25, 0], ["Ge", "2c", 0.25, 0.25, 0.7599]]}}, "notes_on_the_results": {"notes": ["DFT reaches this structure both by itself and after a learned potential has taken the relaxation's first steps. No distortion of lower symmetry was looked for, except any that an order of spins or orbitals brings, so the crystal may be unstable against one.", "In its magnetic order, a distortion strains the crystal by up to 1.0%, which is averaged out in the structure that is given."]}, "run_times": {"relaxation_and_ground_state": ["The learned potential PET-OMat, first guess at the structure, which DFT may not use (6 atoms): 11 s on 4 vCPUs (AMD EPYC).", "r²SCAN single point, 22 runs: from 6 s (6 atoms, 384 k-points, light settings) to 8.8 min (12 atoms, 196 k-points, spin-polarised, light settings) on 4 vCPUs, summing to 43 min.", "r²SCAN single point, 9 runs (12 atoms, spin-polarised, light settings): from 15 s (196 k-points) to 3.5 min (192 k-points) on 16 vCPUs, summing to 12 min.", "r²SCAN relaxation, 9 runs (spin-polarised): from 53 s (6 atoms, 294 k-points, 6 steps) to 5.6 min (12 atoms, 196 k-points, 6 steps) on 16 vCPUs, summing to 20 min.", "r²SCAN relaxation, 3 runs (6 atoms, spin-polarised): from 51 s (128 k-points, 6 steps) to 3.6 min (128 k-points, 7 steps) on 4 vCPUs, summing to 5.4 min.", "r²SCAN single point with band energies (12 atoms, 324 k-points, bands at 184 k-points, spin-polarised): 2.0 min on 16 vCPUs (Intel Xeon).", "Together these used 12 vCPU-hours."]}}